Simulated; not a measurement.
{"material": "amorphous SiO₂/largely crystalline HfO₂ with an oxide layer of W, at 10.9×10¹⁴ cations/cm²", "family": "thinner and thicker dipole layers between amorphous silica and largely crystalline hafnia", "design": {"dopant": "W", "codopant": null, "share": 50, "cations": 12}, "added_cations_1e14_per_cm2": {"W": 10.88}, "method": "Learned potentials made this structure. NEP89 quenched the two films, and PET-MAD relaxed them, and then, with every mass set to 25 u, melted the middle of the stack at 5000 K, held it at 3200 K for 4.5 ps, cooled it to 1400 K in 9 ps and then to 100 K, and relaxed it. r²SCAN at 500 eV (PAW, Γ point, dipole correction) then relaxed it for up to 12 steps, towards 0.12 eV/Å. Atoms tagged 0 stayed where the potentials put them, and those tagged 2 moved as one body. The undoped stacks' and crystalline oxides' values were calculated beforehand in the DFT code, with the same PAW files. A threshold shift is the vacuum step of a blank, which is the same stack with a layer of HfO₂, less this stack's. Each film's order is measured by the strongest Bragg peak of its outermost 12 cations, which is 1 in a perfect crystal. With only that many atoms, even a glass has a sizeable peak by chance. They are mostly atoms that are held during the melt, so either film can be less ordered nearer the layer. A cell counts only if a chain of bonds to oxygen joins the silica to the hafnia. By our own rule, a bond is within 1.25 times the sum of two covalent radii, or 3.1 Å for Ag, Cd, Hg, Tl, Pb, Bi and Po. This test wasn't applied to the blank's cells, or to those of the check against measurements. The blank's layer has as many cations as this one. What HSE06 adds to the blank is taken from a blank with eight.", "check_against_measurements": "At this dose the method failed its check. With La, Al and Y, mean shifts from the blank were 0.37 V off, where predicting no shift gives 0.29, though the three came out in the measured order. From the stack with no layer, which wasn't the check's zero, they were 0.20 V off. The measured values were interpolated or scaled from other doses, and the other elements and quantities are unchecked at this one. No measured shift was compared for W.", "limits": "There is no silicon channel, gate metal or fixed charge, and the layer was put at the interface by hand. The potentials have no explicit long-range electrostatics. PET-MAD's energies favour large dipoles more than r²SCAN's do, so it probably exaggerates differences between layers. The slab's free faces can set its gap. The melt's height is fixed by an assumed volume for each oxide, which the added thickness mostly repeats.", "zero_of_the_shifts": "The blank only adds HfO₂ to HfO₂, which should shift nothing, yet its vacuum step lies 0.41 ± 0.05 V from that of the stack with no layer, for an unknown cause. So the zero of these shifts is unsure by about that much, and those from the blank were mostly more negative than the measured ones. This layer's mean shift is negative from the blank and positive from the stack with no layer, so the calculation doesn't show which way it moves a threshold.", "threshold_shift_of_all_cells_V": {"mean": -0.392, "standard_error": 0.086, "cells": 108, "mean_from_the_stack_with_no_layer": 0.01}, "r2SCAN": {"vacuum_step_hafnia_less_silica_eV": -1.616, "slab_gap_eV": 2.867, "highest_filled_state_shares": {"Si": 0.0, "O": 0.95, "Hf": 0.05, "W": 0.0}, "lowest_empty_state_shares": {"Si": 0.0, "O": 0.39, "Hf": 0.02, "W": 0.59}, "threshold_shift_V": -0.46, "largest_force_left_eV_per_angstrom": 0.597, "dopants": {"W": {"effective_coordination_number": 4.47, "oxygen_bond_angstrom": 1.831, "share_of_its_oxygens_on_Si": 0.11, "share_of_its_oxygens_on_Hf": 0.51}}, "strongest_Bragg_peak_of_the_outermost": {"Hf": 1.0, "Si": 0.5}, "fewest_bonds_to_cut_to_part_the_films": 6, "Si_O_Si_bridges": 44, "oxygens_on_one_Si": 8, "O_O_bonds": 0}, "structure_from_the_learned_potentials": {"cell_angstrom": [10.5, 10.5, 33.0], "elements": "Si Si Si O O Si O Si O O O O O Si O Si O Si O O O Si O O Si O O O O O Si Si Si O Si Si O Si O O O O Si O Si O O O O O Si Si O O O Si Si O O O Si O O Si O O O O O O O O Hf O O O Hf O O O O O O O O O O O Hf Hf O O O O Hf O Hf Hf Hf Hf Hf O O O O Hf O Hf O Hf Hf O O O O Hf O O Hf O Hf Hf Hf O O Hf Hf O Hf Hf O O O O Hf O O O O O O O O O O O O O O O O W W W O O O W O W O O O O O O O O O W O O O O W O O O W W O O W W O O O O O O O W", "tags": "100000100111101010100010000011111100110000011010001111111110111101101000122212212212222111111221112121211212122211211122211221112212212111221221111111111111111111111111111111111111111111111111", "positions_angstrom": [[4.389, 5.372, 11.62], [4.351, 6.326, 8.904], [2.448, 8.462, 8.055], [2.838, 4.144, 6.215], [7.627, 9.33, 5.357], [5.653, 1.527, 7.805], [5.122, 0.727, 9.119], [7.677, 0.293, 6.052], [6.146, 0.677, 6.485], [9.635, 2.455, 12.316], [3.271, 8.019, 14.613], [3.84, 6.304, 10.413], [3.752, 6.027, 12.936], [7.079, 5.138, 6.158], [8.631, 10.455, 11.773], [1.261, 4.443, 6.465], [1.572, 3.922, 10.536], [0.442, 7.311, 6.406], [3.367, 9.927, 11.004], [1.574, 8.473, 6.672], [0.241, 3.421, 5.664], [9.214, 2.897, 5.98], [8.491, 4.937, 12.093], [8.537, 1.519, 5.321], [8.112, 7.9, 5.988], [5.745, 7.101, 8.746], [7.882, 7.853, 7.608], [10.353, 6.924, 7.857], [9.556, 3.87, 9.941], [0.71, 10.185, 11.151], [0.074, 7.528, 9.363], [9.7, 10.16, 10.562], [7.482, 6.12, 11.614], [0.274, 6.136, 10.165], [7.291, 6.694, 8.598], [4.309, 4.074, 6.894], [2.927, 1.657, 15.215], [7.373, 7.809, 14.153], [3.362, 9.729, 8.403], [4.557, 2.524, 7.206], [8.149, 4.062, 5.596], [8.451, 0.153, 7.47], [8.473, 1.536, 8.338], [9.526, 8.657, 9.922], [3.652, 0.279, 9.645], [7.405, 5.312, 7.749], [1.462, 8.345, 9.327], [3.285, 7.091, 7.97], [7.002, 2.208, 8.408], [9.685, 7.836, 5.553], [2.585, 7.032, 13.482], [8.852, 3.542, 11.35], [7.887, 6.525, 10.083], [4.014, 3.828, 11.308], [7.541, 2.527, 11.231], [8.267, 1.464, 12.269], [2.036, 9.614, 11.928], [9.349, 0.941, 9.602], [2.876, 9.077, 22.972], [4.376, 4.826, 8.328], [2.701, 2.911, 11.046], [5.997, 5.506, 11.654], [8.088, 6.641, 15.121], [0.471, 4.608, 9.609], [0.984, 4.418, 8.085], [2.907, 1.717, 9.946], [2.18, 2.352, 12.478], [9.368, 2.627, 7.578], [7.594, 1.375, 13.713], [7.318, 6.586, 5.423], [1.026, 5.926, 5.827], [5.529, 4.662, 5.968], [1.417, 10.183, 23.623], [3.774, 6.315, 25.856], [6.261, 1.068, 27.616], [3.774, 9.814, 25.858], [7.631, 2.952, 23.844], [6.304, 6.315, 25.659], [1.056, 6.311, 25.68], [6.514, 4.186, 20.139], [6.26, 4.566, 27.613], [3.462, 1.061, 27.676], [8.188, 0.803, 17.071], [8.701, 8.062, 27.679], [1.016, 4.561, 27.636], [6.261, 8.071, 27.609], [9.031, 2.808, 25.864], [10.481, 9.67, 22.325], [9.027, 0.674, 22.135], [7.713, 5.808, 19.984], [7.771, 4.857, 24.0], [2.328, 4.15, 23.312], [4.147, 6.999, 16.959], [6.303, 9.822, 25.655], [2.313, 6.312, 27.259], [0.751, 8.181, 19.812], [1.282, 6.011, 23.653], [0.726, 2.887, 23.184], [10.148, 1.059, 26.159], [1.48, 4.825, 15.816], [7.554, 9.813, 27.244], [5.057, 8.026, 23.973], [1.058, 9.813, 25.678], [9.907, 2.494, 18.517], [4.936, 4.618, 24.076], [2.313, 2.81, 27.259], [7.972, 9.805, 19.07], [10.146, 4.559, 26.162], [0.258, 6.588, 21.886], [7.554, 6.312, 27.246], [2.313, 9.812, 27.26], [9.03, 9.81, 25.862], [2.687, 6.687, 22.379], [5.271, 9.519, 21.84], [6.306, 2.811, 25.656], [4.099, 2.815, 23.312], [9.841, 5.234, 15.692], [7.744, 4.89, 17.583], [7.554, 2.809, 27.245], [3.461, 8.062, 27.675], [4.892, 4.564, 26.14], [6.445, 6.22, 23.568], [9.173, 7.964, 22.586], [1.058, 2.806, 25.677], [3.776, 2.813, 25.86], [8.614, 0.514, 15.146], [6.468, 9.756, 23.529], [7.963, 6.459, 21.8], [4.891, 8.066, 26.138], [4.893, 1.064, 26.139], [7.67, 0.855, 23.736], [1.017, 8.063, 27.636], [8.7, 4.559, 27.677], [2.081, 10.443, 13.31], [10.147, 8.062, 26.161], [10.428, 4.579, 24.041], [10.365, 1.102, 23.995], [7.63, 7.962, 23.923], [1.017, 1.064, 27.636], [8.703, 1.058, 27.678], [2.278, 1.491, 23.247], [9.031, 6.311, 25.867], [3.46, 4.563, 27.674], [3.345, 7.94, 20.408], [2.026, 8.026, 12.314], [7.932, 9.477, 22.011], [0.051, 7.824, 24.091], [5.287, 1.845, 16.399], [0.008, 8.208, 14.594], [7.635, 7.381, 12.607], [2.854, 1.082, 18.32], [0.448, 3.826, 19.358], [4.451, 0.676, 17.883], [9.412, 0.686, 18.498], [0.947, 6.735, 16.776], [8.522, 2.962, 15.7], [0.015, 0.802, 14.72], [4.628, 8.203, 15.859], [9.182, 2.732, 22.514], [4.211, 8.089, 22.058], [1.307, 4.014, 17.75], [9.017, 8.434, 16.897], [6.142, 3.02, 22.559], [8.829, 7.092, 18.891], [9.516, 4.761, 19.802], [0.948, 3.27, 14.687], [0.967, 3.05, 20.889], [4.932, 1.076, 24.052], [5.792, 7.671, 14.46], [4.813, 3.154, 15.24], [6.253, 4.38, 15.254], [1.578, 6.039, 14.227], [4.219, 9.9, 16.391], [7.932, 9.257, 14.529], [8.031, 4.607, 15.899], [1.644, 5.458, 19.761], [4.844, 2.652, 13.622], [9.782, 0.657, 20.278], [1.593, 1.629, 14.102], [7.538, 8.277, 18.283], [6.402, 8.447, 16.86], [6.415, 7.266, 19.292], [1.664, 7.004, 20.638], [9.975, 7.262, 15.898], [5.394, 2.02, 18.946], [3.454, 4.267, 15.669], [5.3, 6.629, 21.891], [0.204, 10.391, 17.758], [7.242, 1.41, 20.89], [4.186, 2.483, 21.291], [4.989, 9.918, 18.925], [5.91, 2.558, 20.62]]}, "structure_after_r2SCAN": {"cell_angstrom": [10.5, 10.5, 33.0], "elements": "Si Si Si O O Si O Si O O O O O Si O Si O Si O O O Si O O Si O O O O O Si Si Si O Si Si O Si O O O O Si O Si O O O O O Si Si O O O Si Si O O O Si O O Si O O O O O O O O Hf O O O Hf O O O O O O O O O O O Hf Hf O O O O Hf O Hf Hf Hf Hf Hf O O O O Hf O Hf O Hf Hf O O O O Hf O O Hf O Hf Hf Hf O O Hf Hf O Hf Hf O O O O Hf O O O O O O O O O O O O O O O O W W W O O O W O W O O O O O O O O O W O O O O W O O O W W O O W W O O O O O O O W", "tags": "100000100111101010100010000011111100110000011010001111111110111101101000122212212212222111111221112121211212122211211122211221112212212111221221111111111111111111111111111111111111111111111111", "positions_angstrom": [[4.456, 5.374, 11.601], [4.351, 6.326, 8.904], [2.448, 8.462, 8.055], [2.838, 4.144, 6.215], [7.627, 9.33, 5.357], [5.653, 1.527, 7.805], [5.143, 0.711, 9.111], [7.677, 0.293, 6.052], [6.146, 0.677, 6.485], [9.802, 2.405, 12.401], [3.456, 8.144, 14.519], [3.87, 6.309, 10.419], [3.858, 6.075, 12.915], [7.079, 5.138, 6.158], [8.802, 10.405, 11.87], [1.261, 4.443, 6.465], [1.625, 3.915, 10.53], [0.442, 7.311, 6.406], [3.448, 9.89, 10.994], [1.574, 8.473, 6.672], [0.241, 3.421, 5.664], [9.214, 2.897, 5.98], [8.561, 4.848, 12.081], [8.537, 1.519, 5.321], [8.112, 7.9, 5.988], [5.745, 7.101, 8.746], [7.882, 7.853, 7.608], [10.353, 6.924, 7.857], [9.613, 3.76, 9.98], [0.799, 10.196, 11.077], [0.084, 7.499, 9.37], [9.754, 10.149, 10.568], [7.564, 6.029, 11.593], [0.266, 6.096, 10.16], [7.291, 6.694, 8.598], [4.309, 4.074, 6.894], [3.098, 1.628, 15.198], [7.497, 7.649, 14.174], [3.362, 9.729, 8.403], [4.557, 2.524, 7.206], [8.149, 4.062, 5.596], [8.451, 0.153, 7.47], [8.473, 1.536, 8.338], [9.558, 8.64, 9.945], [3.682, 0.267, 9.646], [7.405, 5.312, 7.749], [1.479, 8.306, 9.332], [3.285, 7.091, 7.97], [7.002, 2.208, 8.408], [9.685, 7.836, 5.553], [2.713, 7.096, 13.467], [8.949, 3.427, 11.415], [7.921, 6.496, 10.069], [4.068, 3.835, 11.302], [7.654, 2.395, 11.426], [8.456, 1.378, 12.464], [2.096, 9.634, 11.9], [9.329, 0.914, 9.611], [3.333, 8.98, 23.026], [4.376, 4.826, 8.328], [2.754, 2.917, 11.064], [6.066, 5.45, 11.617], [8.256, 6.566, 15.211], [0.488, 4.566, 9.619], [0.984, 4.418, 8.085], [2.944, 1.699, 9.989], [2.285, 2.419, 12.533], [9.368, 2.627, 7.578], [7.888, 1.228, 13.937], [7.318, 6.586, 5.423], [1.026, 5.926, 5.827], [5.529, 4.662, 5.968], [1.846, 10.069, 23.615], [4.247, 6.2, 25.852], [6.734, 0.953, 27.611], [4.247, 9.699, 25.854], [8.117, 2.874, 23.838], [6.776, 6.2, 25.654], [1.529, 6.196, 25.675], [7.02, 4.17, 20.274], [6.733, 4.451, 27.608], [3.934, 0.946, 27.672], [8.578, 0.85, 17.18], [9.174, 7.947, 27.674], [1.488, 4.446, 27.631], [6.734, 7.956, 27.604], [9.503, 2.693, 25.86], [10.947, 9.554, 22.289], [9.5, 0.567, 22.133], [8.16, 5.75, 19.714], [8.245, 4.802, 23.834], [2.81, 4.03, 23.295], [4.143, 6.964, 16.854], [6.776, 9.707, 25.65], [2.786, 6.197, 27.255], [0.972, 7.929, 19.818], [1.77, 5.898, 23.659], [1.196, 2.797, 23.119], [10.621, 0.944, 26.155], [1.656, 4.887, 15.833], [8.027, 9.698, 27.239], [5.5, 7.931, 23.975], [1.53, 9.698, 25.674], [10.329, 2.515, 18.578], [5.411, 4.509, 24.064], [2.785, 2.695, 27.254], [8.708, 9.622, 19.148], [10.618, 4.444, 26.157], [0.765, 6.423, 21.928], [8.026, 6.197, 27.242], [2.785, 9.697, 27.255], [9.503, 9.695, 25.858], [3.184, 6.59, 22.38], [5.699, 9.459, 21.844], [6.778, 2.696, 25.652], [4.542, 2.673, 23.291], [10.022, 5.248, 16.008], [7.85, 4.523, 17.722], [8.026, 2.694, 27.241], [3.934, 7.947, 27.671], [5.365, 4.449, 26.135], [6.828, 6.094, 23.573], [9.626, 7.837, 22.523], [1.531, 2.691, 25.672], [4.249, 2.698, 25.856], [8.904, 0.19, 15.297], [6.933, 9.66, 23.515], [8.604, 6.477, 21.453], [5.364, 7.951, 26.133], [5.366, 0.949, 26.135], [8.116, 0.775, 23.736], [1.49, 7.948, 27.632], [9.172, 4.444, 27.672], [2.156, 10.499, 13.254], [10.619, 7.947, 26.157], [10.915, 4.458, 24.047], [10.819, 0.994, 23.98], [8.07, 7.799, 23.832], [1.49, 0.948, 27.632], [9.176, 0.943, 27.673], [2.721, 1.379, 23.204], [9.504, 6.196, 25.862], [3.933, 4.448, 27.67], [3.707, 7.976, 20.427], [2.059, 8.051, 12.324], [8.385, 9.404, 22.019], [0.512, 7.719, 24.077], [5.492, 1.869, 16.394], [-0.001, 8.087, 14.728], [7.754, 7.235, 12.634], [3.592, 0.686, 18.542], [0.892, 3.823, 19.308], [5.126, 0.646, 17.842], [9.849, 0.623, 18.567], [1.105, 6.849, 16.864], [8.774, 2.999, 15.642], [0.233, 0.734, 14.845], [4.802, 8.129, 15.799], [9.634, 2.628, 22.522], [4.644, 8.022, 22.061], [1.794, 4.011, 17.744], [9.131, 8.838, 16.777], [6.594, 2.872, 22.576], [8.837, 6.897, 18.058], [10.067, 4.967, 19.563], [1.103, 3.3, 14.775], [1.36, 3.088, 20.892], [5.378, 0.951, 24.046], [5.91, 7.392, 14.477], [5.018, 3.202, 15.214], [6.443, 4.399, 15.3], [1.765, 6.109, 14.292], [4.677, 9.847, 16.42], [7.912, 9.146, 14.471], [8.227, 4.563, 16.016], [2.234, 5.394, 19.795], [5.066, 2.706, 13.598], [10.344, 0.711, 20.323], [1.717, 1.65, 14.15], [7.65, 8.426, 18.212], [6.572, 8.177, 16.782], [6.874, 7.362, 19.435], [2.092, 6.929, 20.646], [10.026, 7.294, 16.163], [5.908, 2.034, 18.916], [3.628, 4.271, 15.577], [5.774, 6.594, 21.867], [0.674, 10.426, 17.777], [7.717, 1.344, 20.844], [4.657, 2.39, 21.261], [6.171, 9.903, 18.616], [6.399, 2.516, 20.649]]}, "notes_on_the_results": {"note": "This is one small cell. Its step scatters from cell to cell by 0.6 to 1.2 V, depending on the layer, so only the mean of many is a prediction. A state's shares are as the DFT code divides it among the atoms, and another division would give other shares. In 25 of the 108 cells in the mean, cutting 3 bonds or fewer would part the two films. The other 83 have a mean shift of −0.36 ± 0.10 V."}, "run_times": ["melt and quench of 2 cells with the learned potential PET-MAD, 64 runs (192 atoms): 2,823 to 6,207 s each on 4 vCPUs (AMD EPYC, Intel Xeon).", "r²SCAN relaxation, 128 runs (192 atoms): 179 to 1,510 s each on 16 vCPUs (AMD EPYC, Intel Xeon).", "HSE06 single point, 4 runs (192 atoms): 663 to 1,367 s each on 16 vCPUs (AMD EPYC, Intel Xeon)."]}